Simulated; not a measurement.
{"formula": "CoTi2O2(PO4)2", "space_group": "P2_1/c", "property": "pair of antisites", "of": {"defect": "Co and Ti on each other's sites", "charge": 0}, "method": {"name": "r²SCAN+U (U = 2.3 eV on Co and 1.4 eV on Ti) supercell, relaxed in a fixed cell", "program": "dft", "known_error": "It wasn't checked against measurement; in our tests larger cells changed it by up to 0.52 eV, and may change it by more where the two atoms aren't neighbours or leave their sites."}, "notes": ["Two nearby atoms of unlike elements, from among Co and Ti, were exchanged in a ferromagnetic supercell of 90 atoms that repeats every 10.4 Å, and all atoms were relaxed in the fixed cell.", "Only the neutral defect was calculated, though in a crystal with a gap a charged one may cost less.", "The remaining notes are on the crystal's structure and ground state.", "In our tests on oxides, the gap in r²SCAN with a U missed measured ones by 0.5 eV on average, and was about as often too wide as too narrow.", "r²SCAN+U can choose the wrong magnetic order, or give one to a crystal that really has none."], "caution": "Some of these results are doubtful; see the notes after them.", "structure": {"cell": {"a": 7.364, "b": 7.393, "c": 7.298, "beta": 119.11}, "sites": [["Co", "2a", 0, 0, 0], ["Ti", "4e", 0.267, 0.2231, 0.791], ["P", "4e", 0.2463, 0.6239, 0.9963], ["O", "4e", 0.0574, 0.7495, 0.4081], ["O", "4e", 0.2235, 0.0027, 0.3182], ["O", "4e", 0.2327, 0.1629, 1.0039], ["O", "4e", 0.2576, 0.5111, 0.1775], ["O", "4e", 0.4411, 0.7401, 0.0746]], "relaxed_in": "r²SCAN+U (U = 2.3 eV on Co and 1.4 eV on Ti)", "starting_structure": "a calculated one from the Materials Project"}, "values": {"energy_to_exchange_two_nearby_atoms_eV": 1.7}, "ground_state": {"method": "r²SCAN+U", "program": "dft", "energy_above_hull_meV_per_atom": 0, "magnetic_order": "ferromagnetic", "kind_of_order_is_decided_in_this_method": false}, "notes_on_the_results": {"notes": ["The pair is Co–Ti (2.92 Å), whose exchange takes 1.70 eV.", "The mean distance to the atoms that were nearest to each site goes from 2.08 to 1.97 Å with Ti on Co's site (6 O, which end at 1.81 to 2.09 Å) and from 1.85 to 1.92 Å with Co on Ti's site (3 O). The only distance that shortens by 0.4 Å or more, to under 3.6 Å, is O–O, from 3.26 to 2.84 Å.", "The exchanged atoms' moments: Co −2.5 μB, against +2.6 on its own site. Each is counted in a sphere whose size follows the atom's shortest bond, so part of a change can come from that. It changes the crystal's net moment by −6.00 μB. The crystal's gap in r²SCAN+U is 3.12 eV, and the swap leaves 3.0 electrons in it, about 0.6 eV above the valence band, and 6.0 empty states in it, about 2.7 eV above the valence band. Further filled levels lie up to about 0.2 eV above the valence band.", "With a U, electrons can settle in several states. Those beside the swap weren't fully searched, and no start moved an electron between atoms, so a lower state may have been missed.", "A learned potential (PET-OMat) gave DFT its first guess, and found no other low minimum by pushing the atoms around this pair, leaving aside any in which it goes back.", "The remaining notes are on the crystal's structure and ground state.", "The magnetic order is undecided, since the lowest states are too close to rank with confidence."]}, "run_times": {"this_property": ["The learned potential PET-OMat, relaxations of a supercell with an antisite pair (90 atoms, 1 defect position): 79 s on 16 vCPUs (Intel Xeon).", "r²SCAN+U relaxation in a fixed cell, 3 runs (90 atoms, 8 k-points, spin-polarised): from 2.2 min (5 steps) to 3.6 min (7 steps) on 16 vCPUs (AMD EPYC), summing to 8.4 min.", "r²SCAN+U single point, 6 runs (spin-polarised): from 14 s (30 atoms, 24 k-points) to 2.4 min (90 atoms, 3×3×3 k-mesh) on 16 vCPUs (AMD EPYC), summing to 9.4 min.", "Together these used 5.1 vCPU-hours.", "Its runs, timed or not, include those on the perfect crystal."]}}